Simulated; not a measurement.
{"formula": "Na2CaCdAs2", "space_group": "Pmc2_1", "property": "effective masses", "method": {"name": "r²SCAN without spin–orbit coupling or phonons, as the bare bands' conductivity masses, averaged over each edge's carriers at 300 K", "program": "The DFT code and BoltzTraP2 26.3.1", "known_error": "In our tests against HSE06 with spin–orbit coupling, r²SCAN's mean masses were 8% off for the electrons of 12 semiconductors and 13% off for the holes of nine, which were mostly too light."}, "notes": ["A carrier's mass is the harmonic mean over directions.", "The distance to the next band is the least at one k-point, among the states within 0.1 eV of the edge.", "Coordinates of k are in the reciprocal axes of the conventional cell."], "values": {"electron_mass_mₑ": 0.11, "electron_masses_by_direction_mₑ": {"along a": 0.094, "along c": 0.11, "along b": 0.13}, "electron_density_of_states_mass_mₑ": 0.1, "effective_density_of_conduction_states_at_300_K_per_cm3": 8.1e+17, "conduction_bottom_at": "Γ", "distance_to_the_next_conduction_band_eV": 0.8, "hole_mass_mₑ": 0.51, "hole_masses_by_direction_mₑ": {"along a": 0.19, "along c": 1.4, "along b": 23}, "hole_density_of_states_mass_mₑ": 1.5, "effective_density_of_valence_states_at_300_K_per_cm3": 4.4e+19, "valence_top_at": "zone-boundary point k = (0, 0.5, 0)", "distance_to_the_next_valence_band_eV": 0.05}, "structure": {"cell": {"a": 4.407, "b": 8.653, "c": 7.404}, "sites": [["Na", "2a", 0, 0.1693, 0], ["Na", "2b", 0.5, 0.0835, 0.3231], ["Ca", "2a", 0, 0.4373, 0.3748], ["Cd", "2b", 0.5, 0.3094, 0.7121], ["As", "2a", 0, 0.1559, 0.6027], ["As", "2b", 0.5, 0.3839, 0.0859]], "relaxed_in": "r²SCAN", "starting_structure": "a calculated one, made by putting other elements into a structure from the Materials Project or the Crystallography Open Database and relaxing it with the learned potential PET-OMat"}, "ground_state": {"method": "r²SCAN", "program": "dft", "energy_above_hull_meV_per_atom": 0, "magnetic_order": "none"}, "notes_on_the_results": {"notes": ["The remaining notes are on the crystal's structure and ground state.", "At its size, the gap in r²SCAN is typically 20 to 40% too narrow, by our tests, and can be under half the real one."]}, "run_times": {"this_property": ["r²SCAN single point with band energies (12 atoms, 90 k-points, bands at 45 k-points): 39 s on 4 vCPUs (Intel Xeon).", "r²SCAN single point with band energies, 5 runs (12 atoms, 90 k-points): from 21 s (bands at 253 k-points) to 35 s (bands at 107 k-points) on 16 vCPUs (Intel Xeon), summing to 2.2 min.", "BoltzTraP2, band interpolation and Boltzmann transport (12 atoms, 4 bands, 620 irreducible k-points): 15 s on 4 vCPUs (AMD EPYC).", "Together these used 39 vCPU-minutes."]}}